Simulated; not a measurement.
{"formula": "YAl3(BO3)4", "space_group": "R32", "property": "sound speeds, the Debye temperature, and rough estimates of the thermal conductivity", "method": {"name": "Christoffel's equation for sound, starting from the crystal as relaxed in vdW-DF2", "program": "VASP 6.6.1", "run_in": "vdW-DF2", "by_quantity": ["Debye temperature, longitudinal speed of sound, transverse speed of sound: vdW-DF2, from the elastic constants"], "in_general": "The elastic constants, from strained cells in the ground state's own method, give the speeds and the Debye temperature. Cahill's model gives the conductivity of a glass, and Slack's formula a rough one for the crystal, with no scattering calculated and the anharmonicity guessed from Poisson's ratio. In our test on 51 measured crystals, with r²SCAN's elastic constants, Slack's was typically off by a factor of 2.6, either way. The ground state's own program gives the stresses. Our own scripts fit the elastic constants to them, and apply the published formulas."}, "structure": {"cell": {"a": 9.428, "c": 7.408}, "sites": [["Y", "3a", 0, 0, 0], ["Al", "9d", 0.4455, 0, 0], ["B", "3b", 0, 0, 0.5], ["B", "9e", 0.5561, 0, 0.5], ["O", "9e", 0.1481, 0, 0.5], ["O", "9e", 0.4084, 0, 0.5], ["O", "18f", 0.0315, 0.8152, 0.1883]], "relaxed_in": "vdW-DF2", "starting_structure": "a calculated one from the Materials Project"}, "values": {"longitudinal_sound_speed_of_a_polycrystal_in_km/s": 9.11, "shear_sound_speed_of_a_polycrystal_in_km/s": 4.93, "Debye_mean_of_the_sound_speeds_in_km/s": 5.46, "highest_sound_speed_in_any_direction_in_km/s": 10.26, "lowest_sound_speed_in_any_direction_in_km/s": 4.23, "acoustic_impedance_of_a_polycrystal_in_MRayl": 32.2, "Debye_temperature_from_the_elastic_constants_in_K": 767, "least_lattice_thermal_conductivity_at_300_K_by_Cahill's_model_in_W/(m_K)": 1.6, "lattice_thermal_conductivity_at_300_K_by_Slack's_formula_in_W/(m_K)": 9.1}, "notes_on_the_results": {"notes": ["Sound, from the elastic constants by VASP's vdW-DF2: in a polycrystal 9.11 km/s lengthwise and 4.93 in shear, from a bulk modulus of 179 GPa, a shear modulus of 86.2 GPa and a density of 3.54 g/cm³. Its acoustic impedance is 32.2 MRayl.", "The three waves' speeds in km/s are 10.23, 5.33 and 4.23 along a; 8.39, 4.40 and 4.40 along c. Over all directions they range from 4.23 to 10.26.", "Debye temperature: 767 K, from a mean speed of 5.46 km/s, which is over the single crystal's directions and weights the slowest waves most.", "Cahill's model gives 1.60 W/(m K) at 300 K for the conductivity that its lattice would have as a glass, which is roughly the least that it could have.", "Slack's formula gives 9.1 W/(m K) at 300 K, for 20 atoms in the primitive cell and a Grüneisen parameter of 1.73, which is only guessed from Poisson's ratio, 0.29. No scattering of phonons was calculated."]}, "run_times": {"this_calculation": ["The learned potential PET-OMat, finite-difference Hessian to precondition DFT's relaxation, 5 runs (20 atoms): 10 to 11 s each on 4 vCPUs (Intel Xeon), summing to 53 s.", "VASP, vdW-DF2 relaxation in a fixed cell for the elastic constants, 5 runs (20 atoms, 100 k-points): from 66 s (2 steps) to 9.5 min (7 steps) on 32 vCPUs, summing to 26 min.", "Together these used 14 vCPU-hours."]}}